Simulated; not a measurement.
{"formula": "C7H12AgBrN2O7S", "space_group": "P-1", "property": "spin–orbit splittings at the band edges", "method": {"name": "r²SCAN with spin–orbit coupling", "program": "dft", "known_error": "In our tests on 11 semiconductors with no atom heavier than tellurium, r²SCAN's split-off energies were typically 5% under the measured ones (in Carrier and Wei, arXiv:cond-mat/0403409), while its gaps are usually too narrow, and its spin splittings have had only one test against measurement (Sakano et al., arXiv:1205.3005)."}, "notes": ["The bands, and so the gap, were made self-consistent with spin–orbit coupling, with no atom moved.", "The crystal has an inversion, which with time reversal keeps every level twofold, so no band's spins are split.", "Coordinates of k are in the reciprocal axes of the conventional cell.", "The remaining notes are on the crystal's structure and ground state.", "r²SCAN+rVV10 puts Cu's and Ag's filled d levels too high, so such a compound's gap is typically 0.6 to 1.1 eV too narrow, and can close."], "values": {"r²SCAN_gap_without_the_coupling_eV": 2.59, "r²SCAN_gap_with_the_coupling_eV": 2.56, "valence_top_at": "zone-boundary point k = (0, 0.5, 0)", "conduction_bottom_at": "zone-boundary point k = (0, 0.5, 0)", "valence_spin_splitting_meV": 0, "valence_spin_splitting_coefficient_α_eV_Å": 0, "conduction_spin_splitting_meV": 0, "conduction_spin_splitting_coefficient_α_eV_Å": 0}, "structure": {"cell": {"a": 7.501, "b": 9.533, "c": 9.418, "alpha": 94.06, "beta": 105.17, "gamma": 94.17}, "sites": [["Ag", "2i", 0.0704, 0.3703, 0.1957], ["C", "2i", 0.1845, 0.1368, 0.027], ["C", "2i", 0.2383, 0.955, 0.8418], ["C", "2i", 0.2471, 0.9976, 0.9904], ["C", "2i", 0.2987, 0.824, 0.8076], ["C", "2i", 0.3122, 0.9083, 0.0997], ["C", "2i", 0.3637, 0.7361, 0.9176], ["C", "2i", 0.3675, 0.7788, 0.0624], ["O", "2i", 0.1029, 0.7678, 0.5327], ["O", "2i", 0.1292, 0.2131, 0.9228], ["O", "2i", 0.1734, 0.0365, 0.7341], ["O", "2i", 0.1875, 0.173, 0.1596], ["O", "2i", 0.3113, 0.3842, 0.4497], ["O", "2i", 0.3618, 0.6304, 0.6285], ["O", "2i", 0.4196, 0.8754, 0.58], ["N", "2i", 0.0623, 0.45, 0.7463], ["N", "2i", 0.2178, 0.1001, 0.4475], ["H", "2i", 0.1017, 0.3874, 0.8302], ["H", "2i", 0.02, 0.6136, 0.3413], ["H", "2i", 0.0837, 0.094, 0.4536], ["H", "2i", 0.1438, 0.1249, 0.7891], ["H", "2i", 0.1772, 0.484, 0.7157], ["H", "2i", 0.2185, 0.1, 0.3383], ["H", "2i", 0.2895, 0.0209, 0.4976], ["H", "2i", 0.2791, 0.198, 0.4956], ["H", "2i", 0.3208, 0.9416, 0.2137], ["H", "2i", 0.3163, 0.4763, 0.5029], ["H", "2i", 0.4124, 0.6364, 0.8897], ["H", "2i", 0.4258, 0.3822, 0.4189], ["S", "2i", 0.2945, 0.7721, 0.6222], ["Br", "2i", 0.4477, 0.6556, 0.2117]], "relaxed_in": "r²SCAN+rVV10", "starting_structure": "a measured one from the Crystallography Open Database"}, "ground_state": {"method": "r²SCAN+rVV10", "program": "dft", "energy_above_hull_meV_per_atom": 168, "magnetic_order": "none"}, "notes_on_the_results": {"notes": ["Without the coupling, neither edge is a threefold level that lies clear of the other bands, so no split-off energy is given."]}, "run_times": {"this_property": ["r²SCAN single point, 2 runs (62 atoms): 7 s (3×3×3 k-mesh) and 27 s (72 k-points) on 16 vCPUs (AMD EPYC).", "r²SCAN single point with band energies, 2 runs (62 atoms, 3×3×3 k-mesh): 10 s (bands at 7 k-points) and 25 s (bands at 77 k-points) on 16 vCPUs (AMD EPYC).", "r²SCAN+SOC single point with band energies (62 atoms, 3×3×3 k-mesh, with a search for the band edges over many further k-points): 29 s on 16 vCPUs (AMD EPYC).", "Together these used 26 vCPU-minutes."]}}